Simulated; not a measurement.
{"formula": "Hf4Fe3Zn", "space_group": "P4/mmm", "property": "relaxed structure and formation energy", "method": {"name": "r²SCAN", "program": "dft", "known_error": "On magnetic metals in our tests, it missed measured formation enthalpies by 0.08 eV per atom and volumes by 2% on average. Its competing phases and elements may have used any of our builds. Put on one zero, their energies agreed within 0.13 meV per atom in nine of ten, but about one magnetic run in fifty ended in another state."}, "notes": ["A learned potential took the relaxation's first steps, and DFT finished it. No distortion of lower symmetry was looked for, except any that an order of spins or orbitals brings, so the crystal may be unstable against one.", "The values with spin–orbit coupling rest on a further run, with no atom moved and the spins started along c. All the others leave it out.", "The hull is built from a list of measured and predicted phases of these elements, in the same method. Most of those were relaxed by a learned potential and then loosely by DFT, which in a few left the potential's cell as it was.", "In our tests the cohesive energies of 22 transition metals missed by 0.4 eV per atom on average, and a compound carries its elements' errors in proportion.", "The states at the Fermi level are averaged over about 0.1 eV.", "A label such as Hf1 counts that element's sites, in the structure's order.", "The formation energy is relative to hcp Hf, ferromagnetic bcc Fe and hcp Zn.", "Our list of phases has no other structure of this formula, so none was compared.", "r²SCAN puts the magnetic metals Cr, Fe and Co too low in energy beside many of their compounds, so one that has been made can seem unstable, most of all where that element is among its competing phases. In our tests, the formation energies of CoSb, Co₂P, Zr₂Co, HfCo₂, FeGe, FeSi and Cr₃Si lay about 0.1 to 0.2 eV per atom above measured ones, but those of Pt's alloys with Cr or Fe (CrPt₃, FePt, FePt₃ and Fe₃Pt) lay about as far below.", "r²SCAN can give a metal moments that are too large, or that the real one lacks, and can choose the wrong order."], "caution": "Some of these results are doubtful; see the notes after them.", "values": {"formation_energy_eV_per_atom": -0.163, "energy_above_hull_meV_per_atom": 56, "cohesive_energy_eV_per_atom": 5.28, "band_gap_eV": 0.0, "states_at_fermi_level_per_eV_per_atom": 0.47, "unenhanced_sommerfeld_coefficient_mJ_per_K2_per_mol_of_atoms": 1.1, "density_g_per_cm3": 12.16, "volume_Å3_per_atom": 16.16, "magnetic_order": "ferrimagnetic", "kind_of_order_is_decided_in_this_method": false, "net_moment_μB_per_formula_unit": 0.5, "formation_energy_with_spin_orbit_eV_per_atom": -0.173, "band_gap_with_spin_orbit_eV": 0.0, "states_at_fermi_level_with_spin_orbit_per_eV_per_atom": 0.48, "dimensions_of_bonding": 3, "is_polar": false, "nearest_neighbours_Å": {"Hf–Fe": 2.69, "Hf–Zn": 2.85}, "neighbours": {"Hf1": "8 Fe (4 at 2.73 and 4 at 2.76 Å) and 6 Hf (1 at 3.07, 1 at 3.09 and 4 at 3.19 Å)", "Hf2": "4 Fe at 2.69 Å, 4 Zn at 2.85 Å and 6 Hf (1 at 3.07, 4 at 3.19 and 1 at 3.48 Å)", "Fe1": "8 Hf at 2.73 Å and 6 Fe (2 at 3.14 and 4 at 3.19 Å)", "Fe2": "8 Hf (4 at 2.69 and 4 at 2.76 Å), 5 Fe (1 at 3.14 and 4 at 3.19 Å) and 1 Zn at 3.22 Å", "Zn": "8 Hf at 2.85 Å, 4 Zn at 3.19 Å and 2 Fe at 3.22 Å"}, "lowest_mixture_of_other_formulas": [{"formula": "HfFe2", "space_group": "Fd-3m", "share_of_atoms": 0.562, "formation_energy_eV_per_atom": -0.256, "structure_is_from": "the Materials Project"}, {"formula": "Hf2Zn", "space_group": "I4/mmm", "share_of_atoms": 0.375, "formation_energy_eV_per_atom": -0.202, "structure_is_from": "the Materials Project"}, {"formula": "Hf", "share_of_atoms": 0.062}], "energy_above_that_mixture_meV_per_atom": 56}, "structure": {"cell": {"a": 3.188, "c": 12.717}, "sites": [["Hf", "2g", 0, 0, 0.1215], ["Hf", "2g", 0, 0, 0.3632], ["Fe", "1c", 0.5, 0.5, 0], ["Fe", "2h", 0.5, 0.5, 0.2471], ["Zn", "1d", 0.5, 0.5, 0.5]], "relaxed_in": "r²SCAN", "before_relaxation": {"source": "a calculated one from the Alexandria database", "space_group": "P4/mmm", "cell": {"a": 3.171, "c": 12.841}, "sites": [["Hf", "2g", 0, 0, 0.1212], ["Hf", "2g", 0, 0, 0.3623], ["Fe", "1c", 0.5, 0.5, 0], ["Fe", "2h", 0.5, 0.5, 0.2445], ["Zn", "1d", 0.5, 0.5, 0.5]]}}, "notes_on_the_results": {"notes": ["The magnetic order is undecided, since the lowest states are too close to rank with confidence."]}, "run_times": {"relaxation_and_ground_state": ["The learned potential PET-OMat, first guess at the structure, which DFT may not use (8 atoms): 13 s on 4 vCPUs (AMD EPYC).", "r²SCAN single point, 4 runs (spin-polarised): from 48 s (8 atoms, 256 k-points, light settings) to 2.9 min (8 atoms, 72 k-points) on 4 vCPUs (AMD EPYC), summing to 6.5 min.", "r²SCAN relaxation, 6 runs (spin-polarised): from 15 s (8 atoms, 288 k-points, 5 steps) to 87 s (16 atoms, 392 k-points, 4 steps) on 16 vCPUs (AMD EPYC), summing to 3.8 min.", "r²SCAN relaxation (8 atoms, 256 k-points, 6 steps): 19 s on 4 vCPUs (AMD EPYC).", "r²SCAN single point, 15 runs: from 10 s (8 atoms, 256 k-points, light settings) to 74 s (16 atoms, 128 k-points, spin-polarised, light settings) on 4 vCPUs (AMD EPYC), summing to 10 min.", "r²SCAN single point, 6 runs (16 atoms, spin-polarised): from 16 s (128 k-points, light settings) to 53 s (392 k-points) on 16 vCPUs (AMD EPYC), summing to 2.6 min.", "r²SCAN single point with band energies (8 atoms, 784 k-points, bands at 198 k-points, spin-polarised): 29 s on 16 vCPUs (AMD EPYC).", "r²SCAN single point with density of states (8 atoms, 243 k-points, 1,944-point k-mesh for the density of states, spin-polarised): 15 s on 16 vCPUs (AMD EPYC).", "r²SCAN+SOC single point with density of states (8 atoms, 243 k-points, 1,944-point k-mesh for the density of states): 50 s on 16 vCPUs (AMD EPYC).", "Together these used 3.3 vCPU-hours."]}}